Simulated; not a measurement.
{"formula": "Cs2LiRhBr6", "space_group": "P-3m1", "property": "refractive index and optical absorption", "method": {"name": "r²SCAN+rVV10 by independent particles, moved to HSE06's gap, without excitons, local fields, phonons or spin–orbit coupling", "program": "dft", "known_error": "In our tests on 54 crystals with direct gaps over 1.2 eV, it missed the refractive index measured below the gap by 3% on average, while Abbe numbers were about a quarter too high, and absorption near the edge was often only half the measured."}, "notes": ["If this gap lies between the filled and the empty d levels of Rh, excitations within that shell can absorb light far below it.", "The onsets share the error of HSE06's gap. In our tests on 13 compounds of Ru, Rh or Os without moments, to which it gave under 2.3 eV, HSE06's gap was always wider than the measured one, by 0.35 eV on average.", "The remaining notes are on the crystal's structure and ground state.", "In our tests on compounds of Rh, Ir, Pd, Pt or Au with oxygen or a halogen, the gap in r²SCAN+rVV10 was typically 30 to 50% narrower than HSE06's, which may itself be too wide."], "values": {"refractive_index_at_long_wavelengths": 1.96, "electronic_permittivity": 3.83, "refractive_index_at_589_nm": 2.04, "refractive_index_at_589_nm_by_polarisation": {"across c": 2.04, "along c": 2.03}, "birefringence_at_long_wavelengths": 0.012, "birefringence_at_589_nm": 0.019, "abbe_number": 14, "onset_of_direct_absorption_at_1_per_μm_eV": 3.11, "onset_above_band_gap_eV": 0.2, "onset_of_direct_absorption_at_10_per_μm_eV": 3.85, "direct_absorption_at_589_nm_per_μm": 0, "efficiency_of_an_ideal_solar_cell_0.5_μm_thick_by_direct_absorption_percent": 3.5}, "structure": {"cell": {"a": 7.434, "c": 6.305}, "sites": [["Cs", "2d", "1/3", "2/3", 0.2502], ["Li", "1a", 0, 0, 0], ["Rh", "1b", 0, 0, 0.5], ["Br", "6i", 0.1592, 0.8408, 0.7291]], "relaxed_in": "r²SCAN+rVV10", "starting_structure": "a calculated one, made by putting other elements into a structure from the Materials Project or the Crystallography Open Database and relaxing it with the learned potential PET-OMat"}, "ground_state": {"method": "r²SCAN+rVV10", "program": "dft", "energy_above_hull_meV_per_atom": 0, "magnetic_order": "none"}, "notes_on_the_results": {"notes": ["Every transition is moved up by 1.19 eV, which makes the least direct gap 2.95 eV, as in HSE06. The band gap in HSE06 is 2.90 eV, and without phonons nothing is absorbed between the two.", "The transition across r²SCAN+rVV10's least direct gap, at L, is forbidden or nearly so: its Kane energy 2|p|²/m is under 0.01 eV. The first transition at that point whose mean Kane energy is 1 eV or more lies 1.76 eV higher.", "The polarisations' onsets lie close together: their spread, from where one reaches 1 per μm to where all do, is 0.07 eV.", "Up to 10 eV, the mean ε₂, smoothed by 0.1 eV, has peaks of 4.5 at 4.4 eV, 5.8 at 6.1 eV and 4.0 at 9.1 eV.", "Sunlight (AM1.5G) offers 2.4 mA/cm² above the band gap of 2.90 eV, of which a film 500 nm thick on a mirror, with no reflection at its front, absorbs 1.5 by direct transitions. With only the radiative loss of a perfect absorber with that gap, a film's efficiency would be 3.5%."]}, "run_times": {"this_property": ["HSE06 single point with band energies (10 atoms, 36 k-points, bands at 3 k-points): 26 s on 16 vCPUs (Intel Xeon).", "r²SCAN+rVV10 single point with independent-particle optics (10 atoms, 80 k-points, 99 bands, k·p interpolation between the k-points): 55 s on 4 vCPUs (Intel Xeon).", "r²SCAN+rVV10 single point with independent-particle optics (10 atoms, 80 k-points, 1 k-point for the optics, 25 empty bands): 32 s on 4 vCPUs (Intel Xeon).", "Together these used 13 vCPU-minutes."]}}